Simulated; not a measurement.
{"material": "amorphous SiO₂/largely crystalline HfO₂ with an oxide layer of 50% Ce and 50% Po", "family": "dipole layers between amorphous silica and largely crystalline hafnia", "design": {"dopant": "Ce", "codopant": "Po", "share": 50}, "added_cations_1e14_per_cm2": {"Ce": 3.63, "Po": 3.63}, "method": "Learned potentials made this structure. NEP89 quenched the two films, and PET-MAD relaxed them, and then, with every mass set to 25 u, melted the middle of the stack at 5000 K, held it at 3200 K for 4.5 ps, cooled it to 1400 K in 9 ps and then to 100 K, and relaxed it. r²SCAN at 500 eV (PAW, Γ point, dipole correction) then relaxed it for up to 12 steps, towards 0.12 eV/Å. Atoms tagged 0 stayed where the potentials put them, and those tagged 2 moved as one body. The undoped stacks' and crystalline oxides' values were calculated beforehand in the DFT code, with the same PAW files. A threshold shift is the vacuum step of a blank, which is the same stack with a layer of HfO₂, less this stack's.", "check_against_measurements": "This method missed its check: for six elements, differences between mean shifts were 0.32 V off, where 0.25 was allowed and predicting no change gives 0.44. That supports a large change's direction, and not its size. The other quantities are unchecked. No measured shift was compared for Ce. No measured shift was compared for Po.", "limits": "There is no silicon channel, gate metal or fixed charge, and the layer was put at the interface by hand. The potentials have no explicit long-range electrostatics. PET-MAD's energies favour large dipoles more than r²SCAN's do, so it probably exaggerates differences between layers. The slab's free faces can set its gap. The melt's height is fixed by an assumed volume for each oxide, which the added thickness mostly repeats.", "note": "This is one small glass. Its step scatters from glass to glass by 0.6 to 1.2 V, depending on the layer, so only the mean of many is a prediction. A state's shares are as the DFT code divides it among the atoms, and another division would give other shares.", "zero_of_the_shifts": "The blank only adds HfO₂ to HfO₂, which should shift nothing, yet its vacuum step lies 0.26 ± 0.05 V from that of the stack with no layer, for an unknown cause. So the zero of these shifts is unsure by about that much, and those from the blank were mostly more negative than the measured ones.", "threshold_shift_of_all_cells_V": {"mean": -0.741, "standard_error": 0.06, "cells": 122, "mean_from_the_stack_with_no_layer": -0.474}, "r2SCAN": {"vacuum_step_hafnia_less_silica_eV": -0.803, "slab_gap_eV": 0.931, "highest_filled_state_shares": {"Si": 0.0, "O": 0.93, "Hf": 0.04, "Ce": 0.01, "Po": 0.02}, "lowest_empty_state_shares": {"Si": 0.0, "O": 0.03, "Hf": 0.0, "Ce": 0.97, "Po": 0.0}, "threshold_shift_V": -0.741, "largest_force_left_eV_per_angstrom": 0.182, "dopants": {"Ce": {"effective_coordination_number": 4.86, "oxygen_bond_angstrom": 2.236, "share_of_its_oxygens_on_Si": 0.32, "share_of_its_oxygens_on_Hf": 0.63}, "Po": {"effective_coordination_number": 3.68, "oxygen_bond_angstrom": 2.054, "share_of_its_oxygens_on_Si": 0.27, "share_of_its_oxygens_on_Hf": 0.53}}, "Si_O_Si_bridges": 43, "oxygens_on_one_Si": 11, "O_O_bonds": 0}, "structure_from_the_learned_potentials": {"cell_angstrom": [10.5, 10.5, 30.0], "elements": "Si O Si Si Si O O O O Si O O Si O O O O O Si O O Si O O Si Si O Si O Si O O O O Si O O Si O Si O O O Si Si O Si Si Si O Si O O O Si O O O O O O O O Si O O O O O Si O O Hf O Hf O O O O O O Hf O O O Hf Hf O Hf O O Hf Hf Hf O O Hf O Hf O O Hf Hf Hf O Hf O O O Hf O O Hf Hf Hf O O O O O O Hf O O Hf O O O O O O O O O O Hf O O Hf Hf O O O O Ce Po O O Ce O Po O O Ce O O O O Ce O Po O O O O O O Po", "tags": "000010011100010000011100110110011101101110000110110000111001101111001000221212122212212122222111211121122122221122122121122111222221111112111111111111111111111111111111", "positions_angstrom": [[8.664, 9.329, 6.427], [10.185, 8.838, 6.366], [7.684, 6.596, 6.28], [7.259, 2.282, 8.706], [6.476, 9.001, 11.325], [2.057, 10.131, 6.348], [5.978, 1.662, 7.912], [3.713, 7.347, 9.868], [6.056, 7.32, 11.468], [2.698, 2.318, 9.321], [9.453, 3.037, 5.433], [3.985, 9.291, 7.823], [4.941, 5.082, 6.453], [1.557, 9.844, 10.882], [10.035, 4.465, 7.682], [1.264, 8.725, 8.412], [8.048, 9.364, 7.947], [1.68, 3.224, 8.479], [7.469, 8.053, 8.746], [5.435, 6.796, 18.478], [0.208, 7.604, 10.508], [1.163, 0.805, 11.585], [6.226, 5.941, 5.937], [8.746, 0.332, 5.816], [5.15, 4.306, 9.38], [4.624, 6.716, 11.106], [8.416, 2.32, 7.59], [8.834, 0.399, 10.738], [4.075, 3.112, 9.572], [5.539, 1.998, 6.366], [4.389, 0.881, 6.096], [0.196, 3.483, 18.949], [9.77, 9.973, 9.75], [7.932, 1.459, 9.911], [3.386, 0.126, 7.137], [2.0, 1.912, 10.722], [0.486, 5.005, 10.118], [2.026, 5.938, 6.3], [7.705, 10.218, 11.722], [5.016, 5.47, 17.585], [6.653, 3.671, 9.336], [6.88, 1.986, 5.443], [7.811, 8.13, 5.678], [4.512, 8.522, 9.124], [0.859, 4.606, 8.596], [2.435, 1.052, 16.973], [7.386, 5.541, 16.003], [1.22, 8.806, 6.79], [0.233, 6.159, 11.23], [4.871, 5.16, 10.746], [9.922, 4.499, 6.053], [8.8, 5.603, 5.658], [1.813, 5.718, 7.901], [5.887, 7.891, 8.606], [2.543, 6.624, 13.35], [3.734, 7.176, 12.379], [4.42, 1.111, 12.736], [4.932, 5.23, 8.056], [3.539, 5.602, 5.835], [9.298, 5.947, 11.978], [10.053, 1.11, 11.593], [0.9, 5.006, 5.537], [5.136, 9.496, 10.377], [0.574, 9.021, 9.848], [7.737, 8.373, 10.282], [3.313, 2.776, 14.929], [4.967, 3.49, 6.142], [1.839, 7.519, 6.047], [7.635, 5.896, 14.424], [8.409, 1.913, 6.019], [7.998, 6.759, 7.894], [3.024, 1.074, 8.381], [6.187, 5.145, 23.041], [7.299, 3.395, 22.751], [4.772, 10.224, 20.308], [10.02, 10.392, 22.553], [1.046, 6.073, 16.198], [7.63, 1.646, 24.565], [0.494, 10.405, 18.849], [4.821, 1.642, 24.517], [10.019, 3.388, 22.549], [3.523, 10.392, 24.14], [8.763, 5.233, 20.196], [2.051, 10.391, 22.748], [7.301, 10.397, 22.751], [9.177, 10.284, 16.51], [0.936, 1.642, 23.03], [8.569, 1.787, 20.285], [0.937, 8.642, 23.033], [2.379, 8.643, 24.562], [2.378, 1.645, 24.556], [8.775, 3.392, 24.138], [0.937, 5.141, 23.031], [9.625, 3.459, 20.575], [9.832, 8.469, 17.139], [7.406, 9.284, 16.108], [6.188, 8.646, 23.039], [8.383, 10.366, 18.468], [9.953, 6.788, 20.451], [5.653, 1.453, 20.815], [4.771, 10.395, 22.557], [4.854, 6.922, 20.454], [1.777, 8.805, 19.294], [8.774, 10.394, 24.14], [7.632, 5.143, 24.567], [1.845, 4.868, 18.993], [10.073, 1.643, 24.509], [4.822, 5.144, 24.516], [2.05, 6.892, 22.749], [6.185, 1.645, 23.04], [0.623, 8.705, 20.941], [10.049, 7.66, 14.327], [3.524, 6.891, 24.141], [3.521, 3.392, 24.14], [3.772, 10.124, 17.115], [10.018, 6.891, 22.549], [4.821, 8.642, 24.513], [7.099, 1.387, 16.548], [2.378, 5.142, 24.562], [5.854, 9.279, 12.907], [6.19, 2.605, 14.125], [8.777, 6.892, 24.141], [7.631, 8.648, 24.566], [5.996, 8.633, 20.854], [9.572, 0.011, 20.276], [0.775, 5.069, 20.925], [4.77, 6.892, 22.556], [10.073, 5.14, 24.506], [4.77, 3.392, 22.557], [2.05, 3.394, 22.744], [10.073, 8.637, 24.509], [5.347, 9.843, 18.379], [3.029, 0.189, 19.29], [1.01, 6.847, 19.059], [1.854, 3.425, 17.353], [1.52, 1.776, 18.73], [5.988, 5.249, 20.972], [7.299, 6.896, 22.756], [2.208, 4.576, 15.779], [0.824, 8.003, 15.931], [3.514, 5.397, 20.119], [9.861, 1.751, 16.953], [0.56, 10.109, 15.564], [8.751, 8.375, 20.017], [3.678, 9.71, 13.202], [4.448, 3.083, 13.316], [2.442, 8.65, 17.276], [2.751, 3.043, 19.708], [7.417, 8.386, 18.181], [4.422, 10.105, 15.208], [8.111, 2.687, 17.621], [0.742, 3.551, 14.749], [3.444, 8.394, 20.323], [6.756, 0.462, 14.489], [1.741, 0.701, 13.08], [8.742, 0.524, 14.576], [3.405, 5.424, 17.41], [0.591, 1.592, 20.818], [1.058, 1.645, 15.162], [5.592, 4.095, 18.289], [4.792, 3.566, 20.235], [5.749, 5.486, 16.132], [2.263, 7.973, 14.216], [3.153, 5.382, 14.142], [7.902, 6.559, 17.117], [1.381, 6.103, 12.35], [8.099, 4.085, 16.15], [8.456, 7.313, 13.278]]}, "structure_after_r2SCAN": {"cell_angstrom": [10.5, 10.5, 30.0], "elements": "Si O Si Si Si O O O O Si O O Si O O O O O Si O O Si O O Si Si O Si O Si O O O O Si O O Si O Si O O O Si Si O Si Si Si O Si O O O Si O O O O O O O O Si O O O O O Si O O Hf O Hf O O O O O O Hf O O O Hf Hf O Hf O O Hf Hf Hf O O Hf O Hf O O Hf Hf Hf O Hf O O O Hf O O Hf Hf Hf O O O O O O Hf O O Hf O O O O O O O O O O Hf O O Hf Hf O O O O Ce Po O O Ce O Po O O Ce O O O O Ce O Po O O O O O O Po", "tags": "000010011100010000011100110110011101101110000110110000111001101111001000221212122212212122222111211121122122221122122121122111222221111112111111111111111111111111111111", "positions_angstrom": [[8.664, 9.329, 6.427], [10.185, 8.838, 6.366], [7.684, 6.596, 6.28], [7.259, 2.282, 8.706], [6.45, 8.982, 11.321], [2.057, 10.131, 6.348], [5.978, 1.662, 7.912], [3.7, 7.337, 9.837], [6.012, 7.286, 11.426], [2.685, 2.306, 9.329], [9.453, 3.037, 5.433], [3.985, 9.291, 7.823], [4.941, 5.082, 6.453], [1.558, 9.811, 10.836], [10.035, 4.465, 7.682], [1.264, 8.725, 8.412], [8.048, 9.364, 7.947], [1.68, 3.224, 8.479], [7.469, 8.053, 8.746], [5.157, 6.182, 18.351], [0.187, 7.562, 10.513], [1.156, 0.752, 11.566], [6.226, 5.941, 5.937], [8.746, 0.332, 5.816], [5.142, 4.28, 9.363], [4.589, 6.67, 11.066], [8.416, 2.32, 7.59], [8.815, 0.369, 10.74], [4.071, 3.089, 9.57], [5.539, 1.998, 6.366], [4.389, 0.881, 6.096], [-0.147, 3.019, 18.802], [9.746, 9.931, 9.758], [7.926, 1.439, 9.905], [3.386, 0.126, 7.137], [1.989, 1.883, 10.733], [0.457, 4.972, 10.1], [2.026, 5.938, 6.3], [7.681, 10.19, 11.719], [4.813, 4.842, 17.443], [6.656, 3.673, 9.317], [6.88, 1.986, 5.443], [7.811, 8.13, 5.678], [4.512, 8.522, 9.124], [0.859, 4.606, 8.596], [2.071, 0.675, 16.779], [7.225, 5.081, 15.88], [1.22, 8.806, 6.79], [0.144, 6.102, 11.215], [4.864, 5.124, 10.726], [9.922, 4.499, 6.053], [8.8, 5.603, 5.658], [1.813, 5.718, 7.901], [5.887, 7.891, 8.606], [2.498, 6.439, 13.291], [3.668, 7.066, 12.326], [4.293, 0.956, 12.625], [4.932, 5.23, 8.056], [3.539, 5.602, 5.835], [9.167, 5.835, 11.846], [10.044, 1.066, 11.597], [0.9, 5.006, 5.537], [5.121, 9.489, 10.371], [0.551, 8.975, 9.845], [7.722, 8.339, 10.292], [3.499, 2.594, 14.925], [4.967, 3.49, 6.142], [1.839, 7.519, 6.047], [7.528, 5.426, 14.299], [8.409, 1.913, 6.019], [7.998, 6.759, 7.894], [3.024, 1.074, 8.381], [5.736, 4.572, 22.866], [6.848, 2.822, 22.576], [4.307, 9.643, 20.153], [9.569, 9.82, 22.378], [0.966, 5.702, 15.799], [7.178, 1.073, 24.39], [0.08, 9.879, 18.619], [4.369, 1.069, 24.342], [9.568, 2.815, 22.374], [3.072, 9.819, 23.965], [8.356, 4.678, 19.966], [1.6, 9.818, 22.573], [6.849, 9.824, 22.576], [9.09, 9.761, 16.594], [0.484, 1.069, 22.855], [8.193, 1.278, 20.106], [0.486, 8.069, 22.858], [1.927, 8.07, 24.387], [1.927, 1.072, 24.381], [8.324, 2.819, 23.963], [0.486, 4.568, 22.856], [9.262, 2.957, 20.409], [9.753, 7.932, 17.052], [7.343, 8.979, 15.894], [5.737, 8.073, 22.864], [8.014, 9.823, 18.402], [9.573, 6.216, 20.261], [5.166, 0.929, 20.607], [4.32, 9.822, 22.382], [4.419, 6.328, 20.284], [1.358, 8.246, 19.04], [8.323, 9.822, 23.965], [7.18, 4.57, 24.392], [1.496, 4.342, 18.714], [9.621, 1.07, 24.334], [4.37, 4.571, 24.34], [1.598, 6.319, 22.574], [5.733, 1.072, 22.865], [0.214, 8.168, 20.724], [9.825, 7.485, 14.12], [3.072, 6.318, 23.966], [3.07, 2.819, 23.965], [3.415, 9.773, 16.998], [9.567, 6.318, 22.374], [4.37, 8.069, 24.337], [6.608, 1.106, 16.578], [1.927, 4.569, 24.386], [5.831, 9.187, 12.892], [6.294, 2.32, 13.925], [8.326, 6.32, 23.966], [7.18, 8.076, 24.391], [5.566, 8.068, 20.664], [9.224, -0.496, 20.15], [0.349, 4.529, 20.772], [4.319, 6.32, 22.381], [9.622, 4.568, 24.331], [4.319, 2.82, 22.382], [1.599, 2.821, 22.569], [9.622, 8.065, 24.334], [4.989, 9.342, 18.244], [2.62, -0.342, 19.077], [0.641, 6.276, 18.859], [1.323, 3.042, 16.991], [1.056, 1.288, 18.45], [5.547, 4.657, 20.807], [6.848, 6.323, 22.581], [2.092, 4.124, 15.492], [0.66, 7.611, 15.696], [3.083, 4.871, 19.922], [9.58, 1.281, 17.101], [0.367, 9.71, 15.478], [8.323, 7.76, 19.838], [3.562, 9.571, 13.152], [4.523, 2.878, 13.274], [2.209, 8.205, 17.098], [2.381, 2.512, 19.351], [6.974, 7.926, 18.11], [4.238, 9.837, 15.138], [7.769, 2.284, 17.606], [0.768, 3.149, 14.27], [3.028, 7.835, 20.081], [6.707, 0.206, 14.528], [1.662, 0.515, 13.072], [8.746, 0.471, 14.773], [3.202, 4.779, 17.242], [0.191, 1.022, 20.633], [0.473, 1.319, 14.987], [5.358, 3.475, 18.188], [4.364, 2.969, 20.082], [5.595, 4.883, 16.009], [2.189, 7.794, 14.134], [3.136, 5.172, 14.006], [7.604, 6.234, 16.92], [1.279, 5.991, 12.336], [8.037, 3.697, 16.165], [8.204, 6.967, 13.221]]}, "run_times": ["melt and quench of 2 cells with the learned potential PET-MAD, 64 runs (168 atoms): 2,161 to 6,933 s each on 4 vCPUs (AMD EPYC, Intel Xeon).", "r²SCAN relaxation, 127 runs (168 atoms): 713 to 6,654 s each on 16 vCPUs (AMD EPYC, Intel Xeon).", "HSE06 single point, 4 runs (168 atoms): 959 to 1,657 s each on 16 vCPUs (AMD EPYC, Intel Xeon).", "r²SCAN relaxation, with no result as it passed its time limit: 21,604 s on 16 vCPUs (Intel Xeon)."]}